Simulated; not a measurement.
{"formula": "ZnMn2Se4", "space_group": "Fd-3m", "property": "surface energy and work function", "of": {"face": "(1 0 0)", "terminations": ["half a plane of Zn, with 2 Se at 1.25 Å beneath it as cut", "half a plane of Zn, with 2 Se at 1.25 Å beneath it as cut"]}, "method": {"name": "r²SCAN on a slab", "program": "dft", "known_error": "In our r²SCAN tests on four faces of Fe and Ni, work functions were 0.25 to 1.0 eV too low, and Fe's mean surface energy matched measurement; other magnets' are untested."}, "notes": ["The slab was started in the crystal's magnetic order, and no other was tried at the face.", "The surface stress is rough: in our test on one face of a metal, it went from 0.8 to 1.9 N/m with the mesh and the thickness.", "The moments are sizes, for each element's outermost atoms, however deep those lie. Each is within a sphere whose radius is about 0.4 of its atom's shortest bond, so a change in that bond at the face changes the value by that alone.", "The cut leaves half of one plane on each side, and a face that ends in a whole plane can have very different values.", "The cut breaks 7.0 Mn–Se (2.58 Å) and 3.5 Zn–Se (2.45 Å) bonds per nm², for the two new faces together.", "The slab's two sides end in the same planes, but their atoms may lie differently, so its energy and stress are their means, and any pair of numbers has one for each.", "The slab is bare and stoichiometric. A learned potential (PET-OMat) chose its cut and starting positions, from which r²SCAN relaxed it, with its middle held. A reconstruction may have been missed, and no other thickness was tried.", "The remaining notes are on the crystal's structure and ground state.", "Without a U, r²SCAN can turn an insulating sulfide or selenide with moments into a metal, as r²SCAN did GaV₄S₈ in our tests, though most such metals had no gap in HSE06 either.", "r²SCAN can give a metal moments that are too large, or that the real one lacks, and can choose the wrong order."], "caution": "Some of these results are doubtful; see the notes after them.", "values": {"mean_surface_energy_J_per_m2": 0.45, "work_function_eV": [5.46, 5.5], "mean_tensile_surface_stress_averaged_over_directions_N_per_m": 1.6, "outer_atoms_move_out_from_slab_middle_A": [{"Zn": -1.9}, {"Zn": -1.89}], "moment_within_spheres_of_topmost_atoms_μB": [{"Mn": 3.87}, {"Mn": 3.86}], "their_moment_within_spheres_in_the_crystal_μB": [{"Mn": 3.97}, {"Mn": 3.97}]}, "structure": {"origin_choice": 2, "cell": {"a": 10.656}, "sites": [["Zn", "8a", 0.125, 0.125, 0.125], ["Mn", "16d", 0.5, 0.5, 0.5], ["Se", "32e", 0.2578, 0.2578, 0.2578]], "relaxed_in": "r²SCAN", "starting_structure": "a calculated one from the Materials Project", "slab": {"atoms": 56, "thickness_A": 10.7, "surface_cell": {"a": 7.53, "b": 15.07, "gamma": 90.0}}}, "ground_state": {"method": "r²SCAN", "program": "dft", "energy_above_hull_meV_per_atom": 33, "magnetic_order": "ferromagnetic"}, "notes_on_the_results": {"notes": ["Relaxing moves Zn atoms by up to 1.9 Å, so the values are of a face that has rearranged, and may no longer end as it was cut.", "Another cut of this face gives 0.47 J/m², as the mean of its two sides.", "The remaining notes are on the crystal's structure and ground state.", "The Mn ions lie on a symmetry axis and, by a rough count from the net moment, may have their d level partly filled, and no run started from a Jahn–Teller distortion that alternates from ion to ion. So r²SCAN could have missed a gap that needs such a distortion, or an order of the orbitals or charges."]}, "run_times": {"this_property": ["The learned potential PET-OMat, first guess at the structure, which DFT may not use (14 atoms): 8 s on 4 vCPUs (AMD EPYC).", "The learned potential PET-OMat, screening and relaxations of candidate slabs, 3 runs (at most 96 atoms): from 94 s (1 face) to 4.0 min (7 faces) on 16 vCPUs (AMD EPYC), summing to 7.5 min.", "r²SCAN relaxation in a fixed cell (28 atoms, 25 k-points, spin-polarised, cell with vacuum, 6 steps): 3.7 min on 4 vCPUs (Intel Xeon 6975P-C).", "r²SCAN relaxation in a fixed cell, 2 runs (56 atoms, 15 k-points, spin-polarised, cell with vacuum): 1.9 min (4 steps) and 2.2 min (5 steps) on 16 vCPUs (AMD EPYC).", "r²SCAN relaxation in a fixed cell (42 atoms, 20 k-points, spin-polarised, cell with vacuum, 4 steps): 7 s on one H100 GPU.", "r²SCAN single point, 3 runs (spin-polarised): from 2.5 min (14 atoms, 864 k-points) to 8.5 min (28 atoms, 64 k-points, cell with vacuum) on 4 vCPUs, summing to 14 min.", "r²SCAN single point, 3 runs (spin-polarised): from 2.2 min (56 atoms, 40 k-points, cell with vacuum) to 3.7 min (56 atoms, 32 k-points, cell with vacuum) on 16 vCPUs (AMD EPYC), summing to 8.9 min.", "r²SCAN single point, 2 runs (spin-polarised): 8 s (42 atoms, 48 k-points, cell with vacuum) and 11 s (28 atoms, 416 k-points) on one H100 GPU.", "r²SCAN relaxation in a fixed cell, 2 runs (spin-polarised, cell with vacuum): 56 s (28 atoms, 25 k-points, 6 steps) and 3.0 min (42 atoms, 20 k-points, 4 steps) on 16 vCPUs (AMD EPYC).", "r²SCAN single point, 3 runs (spin-polarised): from 46 s (14 atoms, 704 k-points) to 4.0 min (42 atoms, 48 k-points, cell with vacuum) on 16 vCPUs (AMD EPYC), summing to 5.8 min.", "Together these used 9.3 vCPU-hours and 27 s of an H100.", "These runs were for 6 cuts of its faces together."]}}